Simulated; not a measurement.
{"formula": "Hf2Fe5GeB2", "space_group": "P4/mbm", "property": "plasma frequency and Fermi velocity", "method": {"name": "r²SCAN", "program": "The DFT code and BoltzTraP2 26.3.1", "known_error": "In our tests on 28 metals, its plasma frequencies missed the measured ones by 13% in the median and were mostly too high, most of all in the magnets Fe and FeSn, at 1.7 and 2.6 times the measured."}, "notes": ["BoltzTraP2 interpolated the bands from 1056 irreducible k-points. The sums over the Fermi surface are at 300 K, without spin–orbit coupling, averaged over magnetic domains. The plasma frequency is Drude's, unscreened. All electrons are taken to have one mean free path λ, which isn't calculated. Correlations that make electrons heavier are left out.", "These are the figures of the magnetic order that is given, and can change much with that order.", "The remaining notes are on the crystal's structure and ground state.", "r²SCAN puts the magnetic metals Cr, Fe and Co too low in energy beside many of their compounds, so one that has been made can seem unstable, most of all where that element is among its competing phases.", "r²SCAN can give a metal moments that are too large, or that the real one lacks, and can choose the wrong order."], "caution": "The crystal's structure or ground state is in some doubt; see the notes after the results.", "values": {"plasma_frequency_eV": 1.8, "rms_fermi_velocity_1e5_m_per_s": 1.75, "resistivity_times_mean_free_path_1e-16_ohm_m2": 32.4, "lowest_plasma_frequency_eV": 1.4, "highest_plasma_frequency_eV": 2.4, "resistivity_times_mean_free_path_along_best_axis_1e-16_ohm_m2": 22.5, "resistivity_times_mean_free_path_along_worst_axis_1e-16_ohm_m2": 41.6, "spin_polarisation_of_current_percent": 25}, "structure": {"cell": {"a": 8.689, "c": 3.084}, "sites": [["Hf", "4g", 0.1789, 0.6789, 0], ["Fe", "2c", 0, 0.5, 0.5], ["Fe", "8j", 0.0634, 0.2221, 0.5], ["Ge", "2a", 0, 0, 0], ["B", "4g", 0.381, 0.881, 0]], "relaxed_in": "r²SCAN", "starting_structure": "a calculated one from the Alexandria database"}, "ground_state": {"method": "r²SCAN", "program": "dft", "energy_above_hull_meV_per_atom": 196, "magnetic_order": "ferrimagnetic", "kind_of_order_is_decided_in_this_method": false}, "notes_on_the_results": {"notes": ["The plasma frequency is 1.40 eV in the ab plane and 2.40 along c, with a root mean square of 1.80.", "The resistivity times λ is 41.6 × 10⁻¹⁶ Ω m² in the ab plane and 22.5 along c, with a harmonic mean of 32.4.", "The mean plasma frequency is 1.42 eV for the majority spin and 1.10 eV for the minority spin, which add in squares. In these sums the two spins have 0.12 and 0.35 states per eV and atom, with root-mean-square velocities of 2.73 and 1.24 × 10⁵ m/s. With one relaxation time, the current's spin polarisation is 25%, in favour of the majority spin.", "The remaining notes are on the crystal's structure and ground state.", "The magnetic order is undecided, since the lowest states are too close to rank with confidence.", "In its magnetic order, a distortion strains the crystal by up to 1.2% and shifts atoms by up to 0.09 Å, which is averaged out in the structure that is given."]}, "run_times": {"this_property": ["r²SCAN single point with band energies, 10 runs (20 atoms, 352 k-points, spin-polarised): from 86 s (bands at 74 k-points) to 6.4 min (bands at 320 k-points) on 16 vCPUs (Intel Xeon), summing to 31 min.", "BoltzTraP2, band interpolation and Boltzmann transport, 4 runs (20 atoms): from 6 s (24 bands, 74 irreducible k-points) to 12 s (25 bands, 1,056 irreducible k-points) on 4 vCPUs (AMD EPYC), summing to 32 s.", "Together these used 8.2 vCPU-hours."]}}